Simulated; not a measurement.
{"series": "Capture at the levels of B_C–Mg_C in diamond", "what_changes": "the charge", "about": "These values are gathered from the members' own records, and the series may have further members that aren't given here. A pair of members is compared in the methods that have both. The methods disagree on it if two put it in opposite orders, each by more than any stated margin, and it's otherwise too close to tell if one is within that margin. Signs are counted likewise. A percentage is null where the mean size is within the margin. Agreement between methods doesn't show that they're right.", "quantities": [{"quantity": "the level above the valence band, in eV", "methods_and_checks": ["DFT, in supercells of 120 to 224 sites, with the screened hybrid HSE06, r²SCAN with 1/ε∞ of exact exchange (DD-r²SCAN), the middle-range hybrid HISS and plain r²SCAN. Each has its own band edges and its own curves, along the line between the two charges' minima. A small v is a vacancy. HSE06's levels passed their lab check, missing 55 measured ones, mostly in Si, Ge and GaN, by 0.13 eV on average (10% of the gap), while HISS's and r²SCAN's failed it. HSE06's differences within a host missed by 0.14 eV, nearly their own mean size, its only three in oxides were about 0.4 eV too shallow, and no gate oxide or silicon nitride was checked."], "members": [{"member": "(+1/0)", "HSE06": 1.32, "DD-r²SCAN": 1.45, "HISS": 1.59, "r²SCAN": 0.89}, {"member": "(0/-1)", "HSE06": 2.11, "DD-r²SCAN": 2.24, "HISS": 2.38, "r²SCAN": 1.7}, {"member": "(-1/-2)", "note": "Its own record has further notes.", "HSE06": 4.09, "DD-r²SCAN": 4.12, "HISS": 4.45, "r²SCAN": 3.49}], "agreement": {"margin": 0.03, "all methods": {"on_each_member's_sign": {"agree": 3, "disagree": 0}, "on_each_pair's_order": {"agree": 3, "disagree": 0}}, "DD-r²SCAN against HSE06": {"on_each_member's_sign": {"agree": 3, "disagree": 0}, "on_each_pair's_order": {"agree": 3, "disagree": 0}, "mean_difference": 0.0967, "mean_absolute_difference_as_percent_of_the_mean_size": 3.9, "mean_absolute_difference_in_changes_between_members_as_percent_of_their_mean_size": 3.6}, "HISS against HSE06": {"on_each_member's_sign": {"agree": 3, "disagree": 0}, "on_each_pair's_order": {"agree": 3, "disagree": 0}, "mean_difference": 0.3, "mean_absolute_difference_as_percent_of_the_mean_size": 12.0, "mean_absolute_difference_in_changes_between_members_as_percent_of_their_mean_size": 3.2}, "r²SCAN against HSE06": {"on_each_member's_sign": {"agree": 3, "disagree": 0}, "on_each_pair's_order": {"agree": 3, "disagree": 0}, "mean_difference": -0.48, "mean_absolute_difference_as_percent_of_the_mean_size": 19.1, "mean_absolute_difference_in_changes_between_members_as_percent_of_their_mean_size": 6.9}}}, {"quantity": "the mean of the two charges' relaxation energies, in eV", "methods_and_checks": ["DFT, in supercells of 120 to 224 sites, with the screened hybrid HSE06, r²SCAN with 1/ε∞ of exact exchange (DD-r²SCAN), the middle-range hybrid HISS and plain r²SCAN. Each has its own band edges and its own curves, along the line between the two charges' minima. A small v is a vacancy. These missed their lab check: 20 in HSE06, mostly in GaN, were too large by 0.17 eV on average (53% of their mean), as an offset and not a factor, though changes within a host were good to 28%."], "members": [{"member": "(+1/0)", "HSE06": 0.17, "DD-r²SCAN": 0.18, "HISS": 0.22, "r²SCAN": 0.12}, {"member": "(0/-1)", "HSE06": 0.17, "DD-r²SCAN": 0.18, "HISS": 0.22, "r²SCAN": 0.11}, {"member": "(-1/-2)", "note": "Its own record has further notes.", "HSE06": 0.22, "DD-r²SCAN": 0.24, "HISS": 0.27, "r²SCAN": 0.2}], "agreement": {"margin": 0.03, "all methods": {"on_each_member's_sign": {"agree": 3, "disagree": 0}, "on_each_pair's_order": {"agree": 2, "disagree": 0, "too_close_to_tell": 1}}, "DD-r²SCAN against HSE06": {"on_each_member's_sign": {"agree": 3, "disagree": 0}, "on_each_pair's_order": {"agree": 2, "disagree": 0, "too_close_to_tell": 1}, "mean_difference": 0.0133, "mean_absolute_difference_as_percent_of_the_mean_size": 7.1, "mean_absolute_difference_in_changes_between_members_as_percent_of_their_mean_size": 20.0}, "HISS against HSE06": {"on_each_member's_sign": {"agree": 3, "disagree": 0}, "on_each_pair's_order": {"agree": 2, "disagree": 0, "too_close_to_tell": 1}, "mean_difference": 0.05, "mean_absolute_difference_as_percent_of_the_mean_size": 26.8, "mean_absolute_difference_in_changes_between_members_as_percent_of_their_mean_size": 0.0}, "r²SCAN against HSE06": {"on_each_member's_sign": {"agree": 3, "disagree": 0}, "on_each_pair's_order": {"agree": 2, "disagree": 0, "too_close_to_tell": 1}, "mean_difference": -0.0433, "mean_absolute_difference_as_percent_of_the_mean_size": 23.2, "mean_absolute_difference_in_changes_between_members_as_percent_of_their_mean_size": 80.0}}}]}